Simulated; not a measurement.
{"formula": "La3CoInS7", "space_group": "P6_3", "property": "relaxed structure and formation energy", "method": {"name": "r²SCAN", "program": "dft", "known_error": "On compounds other than oxides and halides in our tests, it missed measured formation enthalpies by 0.06 eV per atom and volumes by 1.6% on average. Its competing phases and elements may have used any of our builds. Put on one zero, their energies agreed within 0.13 meV per atom in nine of ten, but about one magnetic run in fifty ended in another state."}, "notes": ["A learned potential took the relaxation's first steps, and DFT finished it. No distortion of lower symmetry was looked for, except any that an order of spins or orbitals brings, so the crystal may be unstable against one.", "The hull is built from a list of measured and predicted phases of these elements, in the same method. Most of those were relaxed by a learned potential and then loosely by DFT, which in a few left the potential's cell as it was.", "In our tests the cohesive energies of 22 transition metals missed by 0.4 eV per atom on average, and a compound carries its elements' errors in proportion.", "A label such as S1 counts that element's sites, in the structure's order.", "Our list of phases has no other structure of this formula, so none was compared.", "Its gap is called direct or indirect in the zone of the magnetic cell, which is twice as large as the crystal's primitive cell and folds its bands.", "r²SCAN can choose the wrong magnetic order, or give one to a crystal that really has none."], "caution": "Some of these results are doubtful; see the notes after them.", "structure": {"cell": {"a": 10.155, "c": 6.353}, "sites": [["La", "6c", 0.1515, 0.3736, 0], ["Co", "2a", 0, 0, 0.1869], ["In", "2b", "1/3", "2/3", 0.5713], ["S", "2b", "1/3", "2/3", 0.193], ["S", "6c", 0.0822, 0.5669, 0.7372], ["S", "6c", 0.0942, 0.2243, 0.4191]], "relaxed_in": "r²SCAN", "before_relaxation": {"source": "a measured one from the Crystallography Open Database", "space_group": "P6_3", "cell": {"a": 10.131, "c": 6.276}, "sites": [["La", "6c", 0.1508, 0.3741, 0], ["Co", "2a", 0, 0, 0.1977], ["In", "2b", "1/3", "2/3", 0.5731], ["S", "2b", "1/3", "2/3", 0.1936], ["S", "6c", 0.0817, 0.5667, 0.7371], ["S", "6c", 0.0957, 0.231, 0.435]]}}, "values": {"formation_energy_eV_per_atom": -1.801, "energy_above_hull_meV_per_atom": 29, "cohesive_energy_eV_per_atom": 5.1, "band_gap_eV": 0.96, "gap_is_direct": true, "least_direct_gap_eV": 0.96, "density_g_per_cm3": 4.77, "volume_Å3_per_atom": 23.64, "magnetic_order": "antiferromagnetic", "kind_of_order_is_decided_in_this_method": false, "net_moment_μB_per_formula_unit": 0.0, "dimensions_of_bonding": 3, "is_polar": true, "nearest_neighbours_Å": {"In–S": 2.4, "Co–S": 2.47, "La–S": 2.88}, "neighbours": {"La": "7 S at 2.88 to 3.11 Å [1 more S at 3.92 Å]", "Co": "6 S (3 at 2.47 and 3 at 2.61 Å) [CoS₆ octahedron, angles 82 to 95°]", "In": "4 S (1 at 2.40 and 3 at 2.46 Å) [InS₄ tetrahedron, angles 103 to 115°]", "S1": "1 In at 2.40 Å and 3 La at 2.88 Å", "S2": "1 In at 2.46 Å and 3 La (1 at 2.92, 1 at 2.99 and 1 at 3.11 Å)", "S3": "2 Co at 2.47 and 2.61 Å (77° apart) and 3 La (1 at 2.89, 1 at 2.96 and 1 at 2.97 Å)"}, "shortest_distances_of_other_pairs_Å": {"Co–Co": 3.18, "La–Co": 3.51, "La–In": 3.77}, "lowest_mixture_of_other_formulas": [{"formula": "La3InS6", "space_group": "P2_12_12", "share_of_atoms": 0.833, "formation_energy_eV_per_atom": -2.094, "structure_is_from": "the Materials Project"}, {"formula": "CoS", "space_group": "F-43m", "share_of_atoms": 0.167, "formation_energy_eV_per_atom": -0.51, "structure_is_from": "our own calculations"}], "energy_above_that_mixture_meV_per_atom": 29}, "measured": ["Measured at 173 K: a = 10.131 Å and c = 6.276 Å (Rudyk et al., Journal of Solid State Chemistry, 2013; COD 1562502). The relaxed volume is 1.7% larger. In the measured cell, the relaxed fractional coordinates put every atom within 0.10 Å of its measured place.", "Measured: volume 23.24 Å³/atom (173 K, diffraction)."], "notes_on_the_results": {"notes": ["Through its 7 S, La shares a face with 1 Co, edges with 4 La, 1 Co and 1 In, and corners with 6 La, 1 Co and 2 In. Through its 6 S, Co shares faces with 3 La and 2 Co, edges with 3 La, and corners with 3 La. Through its 4 S, In shares edges with 3 La, and corners with 6 La.", "Without a learned potential's first steps, DFT ends in a similar structure, which isn't clearly lower.", "The formation energy is relative to double hcp La, ferromagnetic fcc Co (lower in r²SCAN than its usual form), tetragonal In and orthorhombic S₈.", "The magnetic order is undecided, since the lowest states are too close to rank with confidence.", "In its magnetic order, a distortion shifts atoms by up to 0.02 Å, which is averaged out in the structure that is given. Before that averaging, Co has 6 S at 2.46 to 2.62 Å.", "Without a U, the gap in r²SCAN of a compound with moments on an open d shell can be several times too narrow."]}, "run_times": {"relaxation_and_ground_state": ["The learned potential PET-OMat, first guess at the structure, which DFT may not use (24 atoms): 7 s on 4 vCPUs (Intel Xeon).", "r²SCAN single point, 12 runs: from 23 s (24 atoms, 45 k-points, light settings) to 4.0 min (48 atoms, 48 k-points, spin-polarised, light settings) on 4 vCPUs, summing to 22 min.", "r²SCAN single point, 25 runs (spin-polarised): from 12 s (24 atoms, 80 k-points, light settings) to 9.0 min (48 atoms, 48 k-points) on 16 vCPUs, summing to 45 min.", "r²SCAN single point (48 atoms, 48 k-points, spin-polarised, light settings): 5 s on one H100 GPU.", "r²SCAN relaxation, 5 runs (spin-polarised): from 93 s (48 atoms, 3×3×3 k-mesh, 6 steps) to 3.9 min (48 atoms, 24 k-points, 2 steps) on 16 vCPUs, summing to 13 min.", "r²SCAN relaxation (24 atoms, 36 k-points, spin-polarised, 5 steps): 5 s on one H100 GPU.", "r²SCAN relaxation, 2 runs (24 atoms, 45 k-points, spin-polarised): 1.9 min (4 steps) and 2.8 min (7 steps) on 4 vCPUs (Intel Xeon 6975P-C).", "r²SCAN single point (24 atoms, 96 k-points, spin-polarised, light settings): 4.5 min on 4 vCPUs (Intel Xeon 6975P-C).", "r²SCAN single point (24 atoms, 96 k-points, spin-polarised, light settings): 29 s on 16 vCPUs (AMD EPYC).", "r²SCAN relaxation (24 atoms, 45 k-points, spin-polarised, 8 steps): 12 min on 4 vCPUs (AMD EPYC 9R45).", "r²SCAN relaxation (24 atoms, 72 k-points, spin-polarised, 8 steps): 32 s on one H100 GPU.", "r²SCAN single point with band energies, 3 runs (48 atoms, 48 k-points, spin-polarised): from 3.3 min (bands at 14 k-points) to 8.6 min (bands at 96 k-points) on 16 vCPUs (AMD EPYC), summing to 17 min.", "Together these used 23 vCPU-hours and 42 s of an H100."]}}